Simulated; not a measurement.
{"formula": "VCu5Au6", "space_group": "Immm", "property": "magnetic ground state among collinear orders", "method": {"name": "r²SCAN", "program": "dft", "known_error": "On metals of V to Ni other than oxides and halides in our tests, it told rightly whether a magnet has a net moment or is an antiferromagnet in 82 of 96, made strong magnets' net moments 14% too large on average, and gave moments to 13 of 22 that have no magnetic order. Its competing phases and elements may have used any of our builds. Put on one zero, their energies agreed within 0.13 meV per atom in nine of ten, but about one magnetic run in fifty ended in another state."}, "notes": ["The moments are spins alone, and a site's is that within a sphere whose radius is about 0.4 of its atom's shortest bond.", "The values with spin–orbit coupling rest on a further run, with no atom moved and the spins started along c. All the others leave it out.", "Plain r²SCAN's moments in the antiferromagnetic metals that we tested were about right where the measured ones are large, but 1 to 2 μB too high where those are about 2 μB or less. Plain r²SCAN also gives moments, small or large, to many metals that have no magnetic order."], "caution": "Some of these results are doubtful; see the notes after them.", "structure": {"cell": {"a": 4.132, "b": 6.996, "c": 12.351}, "sites": [["V", "2a", 0, 0, 0], ["Cu", "2d", 0.5, 0, 0.5], ["Cu", "4i", 0, 0, 0.3301], ["Cu", "4j", 0.5, 0, 0.1591], ["Au", "4h", 0, 0.2388, 0.5], ["Au", "8l", 0, 0.256, 0.1689]], "relaxed_in": "r²SCAN", "starting_structure": "a calculated one from the Alexandria database"}, "values": {"magnetic_order": "antiferromagnetic", "kind_of_order_is_decided_in_this_method": true, "net_moment_μB_per_formula_unit": 0.0, "site_moments_μB": {"V": [2.32, -2.32]}, "with_spin_orbit": {"sizes_of_spin_moments_μB": {"V": 2.31}}, "without_it_on_the_same_k_points": {"sizes_of_spin_moments_μB": {"V": 2.33}}, "list_of_orders": [{"order": "the ground state's order (spins opposed in all of the V–V pairs at 4.11 Å, none at 7.04 Å and half at 7.39 Å)", "energy_meV_per_magnetic_atom": -18.2}, {"order": "spins opposed in none of the V–V pairs at 4.11 Å, none at 7.04 Å and all at 7.39 Å", "energy_meV_per_magnetic_atom": -8.4}, {"order": "spins opposed in all of the V–V pairs at 4.11 Å, all at 7.04 Å and half at 7.39 Å", "energy_meV_per_magnetic_atom": -1.6}, {"order": "parallel spins", "energy_meV_per_magnetic_atom": 0}]}, "ground_state": {"method": "r²SCAN", "program": "dft", "energy_above_hull_meV_per_atom": 38}, "notes_on_the_results": {"notes": ["By their coarse meshes of k-points, the list's energies can be several meV off.", "Spins are opposed in all of the V–V pairs at 4.13 Å. The spins form alternating (101) layers, 3.9 Å apart.", "This is the lowest state found from six collinear starts. The list's distances and energies, per V, are from rougher runs with fewer k-points, on the structure relaxed from parallel spins. With the two compared states relaxed and with the full k-points, this state lies 22 meV per V below parallel spins. The list leaves out further states, from +2.8 up.", "In its magnetic order, a distortion strains the crystal by up to 0.2%, which is averaged out in the structure that is given."]}}